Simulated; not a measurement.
{"formula": "ZrC", "space_group": "Fm-3m", "property": "barrier to an atom's migration", "of": {"atom": "C", "mechanism": "vacancy", "path": "the easiest"}, "method": {"name": "r²SCAN in a supercell, on paths from nudged elastic bands in the learned potential PET-OMat", "program": "The DFT code, with UPET 0.3.1 and ASE 3.30 for the paths"}, "notes": ["The barrier is the least energy, above the lowest form of one isolated vacancy, at which the hops that were found join into an endless path. The energy to make the vacancy, its binding to other defects, and zero-point motion are left out.", "The potential's own values and the size corrections come from structures that the learned potential PET-OMat relaxed and DFT didn't. The potential was trained on PBE.", "Each energy has its own size correction, for the strain between the defect and its periodic copies, which the potential finds in a cell of 324 atoms.", "Within one search, any second potential only recalculates the energies, with no atom moved, and its figures aren't given here.", "The search follows a limited number of forms and hops, and can miss a lower path.", "Fixed settings of the search for hops, unless a run says otherwise: BFGS relaxes the defect's forms to 0.015 eV/Å or for 150 steps, whichever comes first. A band starts with 5 to 9 images between its ends, and has springs of 1 eV/Å² and the improved tangent. FIRE moves it to 0.3 eV/Å or for 25 steps, and then, with its top image climbing and looser limits for the others, to 0.04 eV/Å or for 80 steps. A band that passes a resting place is split there. A top image that hasn't settled is then moved on its own, by BFGS. A hop is given up if its ends relax to other places, if over 0.12 eV/Å is left on its top image, or if an atom jumps over 2.2 Å between images. In a larger cell BFGS relaxes each form and saddle to 0.01 eV/Å or for 110 steps, with a saddle kept from moving along its band. Any band still running 120 minutes into the search is stopped, and so is any relaxation at 180 minutes.", "Fixed settings of DFT's correction of a hop: it takes up to 10 quasi-Newton steps, which start from the potential's force constants and move no atom over 0.2 Å. They end once the next is predicted to change the energy by under 0.02 eV, or 0.06 after the last that is allowed, and that change is added. A saddle whose first forces reach 0.15 eV/Å (rms) is also tested by a step off it, if any step is left."], "caution": "Some of these results are doubtful; see the notes after them.", "structure": {"cell": {"a": 4.711}, "sites": [["Zr", "4a", 0, 0, 0], ["C", "4b", 0.5, 0.5, 0.5]], "relaxed_in": "r²SCAN", "starting_structure": "a measured one from the Crystallography Open Database"}, "values": {"barrier_eV": 3.93, "path_crosses_the_crystal": "in all three directions", "hops_calculated_in_DFT": [{"between": "two C sites", "length_Å": 3.33, "direction": "along ⟨110⟩", "saddle_above_the_lowest_form_eV": 3.93}], "neighbours_of_the_moving_atom": {"at_the_limiting_saddle": "3 Zr at 2.07 to 2.21 Å and 1 C at 2.00 Å", "nearest_other_atom_there": "C at 2.68 Å", "nearest_Zr_there_had_they_not_moved": "1.75 to 2.16 Å", "nearest_Zr_when_it_is_on_its_lattice_site": "6 at 2.36 Å"}, "size_correction_in_the_barrier_eV": -0.42, "by_the_learned_potential_alone": {"barrier_eV": 3.41, "energies_along_the_limiting_hop_without_size_correction_eV": [0.0, 1.98, 3.83, 2.98, 2.99, 2.98, 3.83, 2.02, 0.0], "limiting_hop_bows_by_Å": 1.4}}, "ground_state": {"method": "r²SCAN", "program": "dft", "energy_above_hull_meV_per_atom": 0, "magnetic_order": "none"}, "notes_on_the_results": {"notes": ["The supercell has 54 atoms and repeats every 10.0 Å, with the crystal's lattice held. The vacancy is neutral, since the crystal is a metal. PET-MAD was tried first, but didn't reach the saddle of a hop that might decide the barrier.", "For the vacancy, DFT's energy is that of a structure which the potential relaxed and DFT didn't, since DFT's forces on it were already small.", "In the potential, and before any correction for the cell's size, the limiting hop has a resting place on the way, 0.85 eV below the saddle.", "On the potential's vacancy and saddle, r²SCAN found forces of 0.11 eV/Å (rms). Relaxing the saddle in r²SCAN moved atoms by up to 0.20 Å. That took 1 step for the saddle.", "The potential's own barrier is rough, as any over 3 eV is, since a potential learns few cells that are so squeezed."]}, "run_times": {"this_property": ["The learned potential PET-MAD, relaxations and nudged elastic bands for a vacancy's hops (53 atoms, at least 1 path, minima and saddles relaxed again with 323 atoms): 4.6 min on 16 vCPUs (AMD EPYC).", "The learned potential PET-OMat, relaxations and nudged elastic bands for a vacancy's hops (53 atoms, at least 1 path, minima and saddles relaxed again with 323 atoms): 4.9 min on 16 vCPUs (AMD EPYC).", "The learned potential PET-OMat, finite-difference Hessian to precondition DFT's steps, 2 runs (53 atoms): 18 s each on 4 vCPUs (AMD EPYC).", "r²SCAN single point, 3 runs (53 atoms, 5×5×5 k-mesh): 10 s to 1.8 min each on 16 vCPUs (AMD EPYC), summing to 3.6 min.", "Together these used 3.5 vCPU-hours."]}}